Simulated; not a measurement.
{"formula": "WTe2", "space_group": "Pmn2_1", "property": "relaxed structure and ground state", "method": {"name": "BEEF-vdW", "program": "VASP 6.6.1", "in_general": "The crystal is relaxed with density functional theory in VASP, a plane-wave PAW code, using BEEF-vdW, a nonlocal van der Waals functional that was trained on molecules, solids and surfaces, with spin. DFT starts from a learned potential's guess (PET-MAD or PET-OMat) where that lies near the starting structure, and from the starting structure too where the guess goes far. A few collinear magnetic orders are tried wherever a moment survives, and the relaxation keeps the starting symmetry unless such an order lowers it. All this is at 0 K, for perfectly ordered crystals, without zero-point energy, spin–orbit coupling or a Hubbard U. VASP gives the energies, forces and stresses, and our own optimiser moves the atoms and the cell, with the stress corrected for the finite cutoff."}, "structure": {"cell": {"a": 3.515, "b": 6.342, "c": 15.024}, "sites": [["W", "2a", 0, 0.059, 0], ["W", "2a", 0, 0.5863, 0.4858], ["Te", "2a", 0, 0.1907, 0.3947], ["Te", "2a", 0, 0.3158, 0.8529], ["Te", "2a", 0, 0.6633, 0.0911], ["Te", "2a", 0, 0.8428, 0.633]], "relaxed_in": "BEEF-vdW", "starting_structure": "a calculated one from the Materials Project", "before_relaxation": {"space_group": "Pmn2_1", "cell": {"a": 3.519, "b": 6.302, "c": 15.006}, "sites": [["W", "2a", 0, 0.044, 0], ["W", "2a", 0, 0.6004, 0.4856], ["Te", "2a", 0, 0.2042, 0.3955], ["Te", "2a", 0, 0.3027, 0.8545], ["Te", "2a", 0, 0.648, 0.0901], ["Te", "2a", 0, 0.8577, 0.6312]]}}, "values": {"volume_Å3_per_atom": 27.91, "density_g_per_cm3": 8.71, "formation_energy_eV_per_atom": -0.051, "band_gap_eV": 0.0, "magnetic_order": "none"}, "notes_on_the_results": {"notes": ["Relaxed WTe₂: space group Pmn2_1, 12 atoms in the primitive cell, 27.91 Å³ per atom, 8.71 g/cm³", "Neighbours: W1 has 6 Te at 2.73 to 2.86 Å and 4 W (2 at 2.86 and 2 at 3.52 Å) [WTe₆ octahedron, angles 76 to 117°]. W2 has 6 Te at 2.73 to 2.86 Å and 4 W (2 at 2.86 and 2 at 3.52 Å) [WTe₆ octahedron, angles 76 to 117°]. Te1 has 3 W (2 at 2.85 and 1 at 2.86 Å). Te2 has 3 W (2 at 2.73 and 1 at 2.75 Å). Te3 has 3 W (2 at 2.85 and 1 at 2.86 Å). Te4 has 3 W (2 at 2.73 and 1 at 2.74 Å).", "The strongest bonds, judged by their lengths, form layers, and the shortest contact between those is Te–Te at 4.31 Å.", "Formation energy: −0.051 eV per atom, from bcc W (space group Im-3m) and trigonal Te (space group P3_121).", "Magnetism: no moments. No lower state came from starting with parallel spins.", "Band gap (BEEF-vdW): none, as the valence and conduction bands overlap, by at least 0.17 eV. The density of states at the Fermi level, averaged over about 0.1 eV, is 0.16 per eV per atom."]}, "run_times": {"this_calculation": ["VASP, BEEF-vdW single point, 3 runs (12 atoms, light settings): from 83 s (16 k-points, spin-polarised) to 4.1 min (80 k-points, spin-polarised) on 16 vCPUs (AMD EPYC), summing to 7.2 min.", "The learned potential PET-OMat, finite-difference Hessian to precondition DFT's relaxation, 2 runs (12 atoms): 10 to 14 s each on 4 vCPUs (AMD EPYC).", "VASP, BEEF-vdW relaxation, 2 runs (12 atoms): 7.2 min (140 k-points, 3 steps) and 20 min (56 k-points, 10 steps) on 16 vCPUs (AMD EPYC).", "VASP, BEEF-vdW single point with band energies (12 atoms, 140 k-points, bands at 345 k-points): 6.5 min on 16 vCPUs (AMD EPYC).", "Together these used 11 vCPU-hours."]}}